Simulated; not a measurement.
{"formula": "Y2NiGa", "space_group": "P4/mmm", "property": "optical response and colour of a metal", "method": {"name": "r²SCAN", "program": "dft", "known_error": "In our tests on 21 metals, its reflectance near 633 nm missed the measured one by 4 percentage points in the median, but by 19 to 28 in copper, TiN and AuAl₂, and in an earlier test by 38 in VN."}, "notes": ["The spectrum is that of independent particles, without local fields or spin–orbit coupling. The free electrons' damping isn't calculated, but taken as 0.1 eV. The transitions between bands are smeared by 0.1 eV, and their lifetimes, which would smooth peaks and dips, are left out.", "A reflectance is a flat surface's at normal incidence, and the colour is that of its mirror reflection in daylight. They and ε are means over polarisations. The film is free-standing and has that mean ε, and the sunlight is AM1.5G. The sphere is far smaller than the wavelength, and a value for a range is a mean over photon energy. The dip is the lowest clear local minimum from 390 to 750 nm, and its place is only rough.", "These are the figures of the magnetic order that is given, and can change much with that order. The plasma energy and colour can be far off if the moments are false.", "The lowest plasmon is taken as the first energy at which ε₁ rises through zero with an ε₂ under 2, or under 5 if that zero is sharp. The strongest peak of energy loss can lie far higher. Over 8 eV ε₁ often grazes zero, so the plasmon can be many eV wide, and another zero could have counted. Its energy hasn't been tested against measurement."], "caution": "The crystal's structure or ground state is in some doubt; see the notes after the results.", "values": {"unscreened_plasma_energy_of_free_electrons_eV": 3.47, "least_unscreened_plasma_energy_over_polarisations_eV": 2.49, "polarisation_of_plasmon_and_onset": "across c", "lowest_plasmon_eV": 13.07, "interband_onset_eV": null, "reflectance_percent": {"450 nm": 46, "550 nm": 49, "633 nm": 51, "650 nm": 51}, "permittivity_at_633_nm": {"ε1": 0.97, "ε2": 18}, "dip_in_reflectance": {"wavelength_nm": 440, "reflectance_percent": 46}, "interband_ε2": {"0.5 eV": 57, "0.75 eV": 43, "1 eV": 29, "1.25 eV": 23, "1.5 eV": 18, "2 eV": 18, "3 eV": 14, "5 eV": 6.8}, "colour_CIELAB": {"L*": 75, "a*": 1, "b*": 4, "C*": 4}, "sunlight_absorbed_by_an_opaque_piece_percent": 45, "daylight_through_a_10_nm_film_percent": 28, "width_of_hyperbolic_range_eV": 0.0, "absorption_of_a_small_sphere_in_water_um2_per_um3": {"400 to 700 nm": 16, "700 to 1350 nm": 6.8}, "mean_interband_ε2_from_800_to_2500_nm": 32}, "structure": {"cell": {"a": 3.441, "c": 7.105}, "sites": [["Y", "2g", 0, 0, 0.232], ["Ni", "1c", 0.5, 0.5, 0], ["Ga", "1d", 0.5, 0.5, 0.5]], "relaxed_in": "r²SCAN", "starting_structure": "a calculated one from the Alexandria database"}, "ground_state": {"method": "r²SCAN", "program": "dft", "energy_above_hull_meV_per_atom": 87, "magnetic_order": "antiferromagnetic", "kind_of_order_is_decided_in_this_method": false}, "notes_on_the_results": {"notes": ["The free electrons' plasma energy is 3.47 eV (3.9 across c and 2.5 along c). The plasmon is given for light polarised across c, where the crystal conducts best. That polarisation's ε₁ first rises through zero at 1.64 eV, but with an ε₂ of 16 that is too damped to count as a plasmon. The lowest zero that is sharp, or has little loss, is the plasmon at 13.07 eV.", "For light polarised across c, the ε₂ of the transitions between bands is already over 1 at 0.3 eV, the lowest energy that is looked at, so no onset is given. A clear window, in which it stays under 1 just above the plasmon, is looked for only where the plasmon lies under 5 eV.", "The absorption of a small sphere of it in water has no strong, clear peak between 0.5 and 5 eV, but rises to 78 μm² per μm³ by 5 eV. The sphere's plasmon needs ε₁ near −3.5 and a small ε₂.", "From 2.17 eV to 2.63 eV, ε₁ is negative for one polarisation and positive for another, and that is the widest of several such stretches. But to count as hyperbolic it has to be larger in size than ε₂ in both, and no such range is 0.05 eV wide. Within that stretch it comes nearest at 2.35 eV, where ε is 1.3 + 13i across c and −1.6 + 16i along c.", "The remaining notes are on the crystal's structure and ground state.", "Another structure of this formula, one from Alexandria in space group P2_1/m, lies 44 meV per atom below the crystal.", "The magnetic order is undecided, since the lowest states are too close to rank with confidence. Only some starts reach its moments, and DFT often gives such a metal moments that the real one lacks, so this one's may not be real."]}, "run_times": {"this_property": ["r²SCAN single point with independent-particle optics (8 atoms, 1,280 k-points, 320-point k-mesh for the optics, 133 bands, k·p interpolation between the k-points, spin-polarised): 43 s on 16 vCPUs (AMD EPYC)."]}}